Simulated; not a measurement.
{"formula": "Li3NbO4", "space_group": "I4/mmm", "property": "phonon spectrum", "method": {"name": "harmonic phonons by finite displacements in r²SCAN", "program": "Our DFT code for the forces and phonopy 4.13 for the interpolation, with our own scripts for the force constants and sums", "known_error": "In our tests of r²SCAN, 11 of 136 crystals with a measured structure had an imaginary mode, and in 7 crystals whose lowest mode was at 20i to 73i cm⁻¹, VASP's lay within 9 cm⁻¹ of it."}, "notes": ["The force constants are from frozen waves at 10 distinct wavevectors, on a superlattice that is at least 11 Å across.", "The LO–TO splitting is from Born charges and ε∞ found by perturbation theory in our DFT code with r²SCAN.", "The optical frequencies at Γ are without the shift of the longitudinal modes.", "The zone's boundary is listed only where a wave doubles the cell.", "The dispersion's lines are in the reciprocal axes of the conventional cell, and run from Γ up to the wave that doubles the primitive cell. A point with * is interpolated, which is least sure for the lowest branches, and can make a real mode imaginary. At ζ = 0 the longitudinal modes have their shift for that direction.", "A negative frequency is an imaginary one.", "Wavevectors q are in the reciprocal axes of the conventional cell.", "The remaining notes are on the crystal's structure and ground state.", "The gap in r²SCAN is typically 20 to 30% too narrow, by our tests."], "caution": "Some of these results are doubtful; see the notes after them.", "values": {"has_imaginary_modes": true, "most_imaginary_frequency_cm-1": -152, "most_imaginary_at": "q = (0, 0, 1)", "highest_frequency_cm-1": 831, "optical_frequencies_at_gamma_cm-1": [-150, -118, -118, 301, 301, 355, 355, 368, 368, 390, 390, 407, 423, 423, 439, 439, 463, 512, 512, 591, 697], "highest_longitudinal_frequency_at_gamma_cm-1": 831, "frequencies_at_zone_boundary_cm-1": {"q = (0, 0, 1)": [-152, -93, -93, 160, 237, 237, 273, 273, 300, 300, 347, 365, 365, 392, 392, 393, 430, 437, 439, 439, 545, 545, 733, 781], "q = (1/2, 1/2, 0)": [-142, 193, 205, 237, 242, 251, 257, 268, 324, 328, 382, 386, 389, 389, 405, 428, 453, 495, 508, 543, 562, 663, 686, 818], "q = (1/2, 0, 1/2)": [-102, -85, 139, 230, 243, 261, 303, 318, 341, 357, 370, 375, 376, 388, 393, 429, 457, 457, 468, 471, 477, 657, 681, 798]}, "dispersion_cm-1": {"(ζ, 0, 0)": {"ζ = 0": [-150, -118, 0, 0, 0, 239, 301, 313, 355, 368, 368, 390, 390, 407, 423, 423, 438, 439, 447, 463, 512, 591, 697, 798], "ζ = 1/4*": [-148, -83, 96, 116, 170, 264, 310, 331, 334, 354, 366, 387, 389, 398, 406, 435, 444, 453, 467, 472, 498, 616, 691, 807], "ζ = 1/2": [-149, -87, 153, 215, 242, 260, 310, 339, 345, 352, 357, 376, 378, 384, 401, 440, 448, 450, 451, 482, 484, 663, 674, 797], "ζ = 3/4*": [-152, -55, 158, 161, 273, 277, 299, 305, 311, 339, 344, 362, 368, 387, 392, 404, 423, 441, 442, 464, 536, 598, 719, 788], "ζ = 5/6*": [-152, -69, 104, 158, 268, 277, 285, 294, 296, 316, 341, 360, 366, 390, 392, 398, 425, 438, 440, 455, 543, 572, 727, 783], "ζ = 1": [-152, -93, -93, 160, 237, 237, 273, 273, 300, 300, 347, 365, 365, 392, 392, 393, 430, 437, 439, 439, 545, 545, 733, 781]}, "(ζ, ζ, 0)": {"ζ = 0": [-150, -118, 0, 0, 0, 239, 301, 313, 355, 368, 368, 390, 390, 407, 423, 423, 438, 439, 447, 463, 512, 591, 697, 798], "ζ = 1/8*": [-149, -30, 71, 83, 126, 261, 302, 336, 338, 352, 354, 393, 393, 402, 404, 437, 438, 447, 456, 473, 520, 603, 694, 802], "ζ = 1/4": [-146, 132, 135, 172, 216, 296, 302, 303, 319, 348, 369, 374, 383, 391, 396, 440, 468, 469, 473, 483, 535, 636, 685, 810], "ζ = 3/8*": [-143, 173, 184, 229, 240, 272, 275, 277, 335, 341, 353, 374, 386, 390, 410, 447, 448, 488, 500, 521, 551, 671, 672, 816], "ζ = 1/2": [-142, 193, 205, 237, 242, 251, 257, 268, 324, 328, 382, 386, 389, 389, 405, 428, 453, 495, 508, 543, 562, 663, 686, 818]}, "(0, 0, ζ)": {"ζ = 0": [-118, -118, 0, 0, 0, 115, 301, 301, 355, 355, 368, 390, 390, 407, 423, 423, 428, 439, 439, 486, 512, 512, 697, 831], "ζ = 1/4*": [-105, -105, 46, 56, 56, 104, 298, 298, 354, 354, 366, 388, 388, 405, 413, 413, 427, 439, 439, 480, 519, 519, 700, 826], "ζ = 1/2": [-94, -94, -57, 118, 130, 130, 290, 290, 347, 347, 359, 377, 377, 398, 398, 400, 426, 439, 439, 466, 532, 532, 709, 811], "ζ = 3/4*": [-128, -93, -93, 149, 198, 198, 280, 280, 323, 323, 350, 367, 367, 393, 393, 395, 426, 439, 439, 448, 542, 542, 724, 792], "ζ = 1": [-152, -93, -93, 160, 237, 237, 273, 273, 300, 300, 347, 365, 365, 392, 392, 393, 430, 437, 439, 439, 545, 545, 733, 781]}}, "density_of_states": {"bin_width_cm-1": 50, "percent_of_modes": [0, 1, 3, 4, 6, 8, 12, 19, 12, 10, 5, 1, 2, 5, 1, 1, 3], "percent_imaginary": 5.5}, "mean_frequency_cm-1": null, "zero_point_energy_meV_per_atom": null, "vibrational_entropy_J_per_K_mol_atoms": null, "isochoric_heat_capacity_J_per_K_mol_atoms": null}, "structure": {"cell": {"a": 4.106, "c": 8.456}, "sites": [["Li", "2a", 0, 0, 0], ["Li", "4d", 0, 0.5, 0.25], ["Nb", "2b", 0, 0, 0.5], ["O", "4c", 0, 0.5, 0], ["O", "4e", 0, 0, 0.2741]], "relaxed_in": "r²SCAN", "starting_structure": "a calculated one from the Materials Project"}, "ground_state": {"method": "r²SCAN", "program": "our DFT code", "energy_above_hull_meV_per_atom": 62, "magnetic_order": "none"}, "notes_on_the_results": {"notes": ["There are imaginary modes at 10 of the 10 wavevectors that were calculated. The lowest calculated mode is 152i cm⁻¹ at the zone-boundary point q = (0, 0, 1). It has 92% of its kinetic energy on Li, and moves the atoms mostly along c. Li moves furthest. So the crystal would distort at 0 K, unless zero-point motion prevents it. Heat can make such a structure stable, which harmonic phonons can't show.", "The sums over the modes don't count as values, since they need every mode to be real. With every imaginary mode, which is 5.5% of all, taken as a real one of the same size, the sums over the zone give a mean frequency of 383 cm⁻¹, a zero-point energy of 71.2 meV per atom, and at 298 K an entropy of 16.3 and a heat capacity of 18.6 J/(K·mol of atoms). The lowest gap in the spectrum runs from 733 to 781 cm⁻¹.", "The remaining notes are on the crystal's structure and ground state.", "The crystal lies 62 meV per atom above another structure of this formula, a measured one (COD 2009724) in space group I-43m."]}, "run_times": {"this_property": ["Our DFT code, r²SCAN single point, 11 runs (8 atoms, 512 k-points): 7 to 18 s each on 4 vCPUs (AMD EPYC), summing to 3.1 min.", "Our DFT code, r²SCAN single point, 40 runs: from 8 s (16 atoms, 256 k-points) to 25 s (32 atoms, 128 k-points) on 16 vCPUs (AMD EPYC), summing to 11 min.", "Our DFT code, r²SCAN DFPT permittivity and Born charges with their ground state (8 atoms, 200 k-points, further k-points of its own for the field's response): 21 s on 4 vCPUs (AMD EPYC).", "phonopy, phonon spectrum and thermal properties from given force constants (8 atoms): 3 s on 4 vCPUs (AMD EPYC).", "phonopy, phonon density of states from given force constants (8 atoms): 2 s on 4 vCPUs (AMD EPYC).", "phonopy, phonon dispersion from given force constants (8 atoms): 2 s on 4 vCPUs (AMD EPYC).", "Together these used 3.2 vCPU-hours."]}}